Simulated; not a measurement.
{"formula": "KCaNpBr6", "space_group": "P-31c", "property": "orbital make-up of the electronic states", "method": {"name": "r²SCAN+U (U = 1 eV on Np), with Löwdin's projections of the states", "program": "dft", "known_error": "We haven't tested it with a U on an f shell, and without a U another choice of orbitals often changes a share by 10 to 60% of itself, and typically moves a centre by 0.1 eV, or by 0.3 for an early metal's d and 0.7 for a metal's p."}, "notes": ["The DFT code projects the states on free atoms' orbitals, made orthogonal by Löwdin's method, and our own script averages over energy, so counts and shares are approximate.", "A shell's centre is the mean energy of the middle 80% of its filled states, over all its element's atoms, and its marks are the means around their 10% and 90% points. Its count includes its share of the bonds, so a formally empty shell has one too.", "Energies are from the valence-band top, and states are counted down to −12 eV, or −17 for K 3p, Np 6d and Br 4p. A shell may have gaps between its marks, so its centre is a mean and needn't be a level. Weight in a distant band can pull a mark far out, and the centre too.", "The U lowers the filled states of the shell that it acts on and raises the empty ones, so these figures depend on its size.", "In reality the 5f states of Np are much changed by spin–orbit coupling and by correlation, which are left out, so their figures are only a rough guide.", "The shares of the highest filled and the lowest empty state are means over any states that are degenerate with them. Those within 0.3 eV can differ, since a flatter band nearby can outweigh that state.", "The rest of the states lies in shells that aren't named, such as most elements' outer s, or in no orbital, as between the atoms. Most metals' empty p shells aren't projected on, so their neighbours' counts and shares take in part of that weight.", "The empty d shell of Ca is projected on for the shares, and not for the counts.", "The d shells of Ca and Np are wide enough to take in part of the neighbours' states, so their weight in the filled states can be too high.", "These states are calculated without spin–orbit coupling, which would split Br 4p.", "The remaining notes are on the crystal's structure and ground state.", "The ground state's moments on neptunium are the spins alone, without the orbital moments that spin–orbit coupling brings. The real moments on neptunium, and their order, may be quite different, or they may vanish.", "With spin–orbit coupling a gap in r²SCAN+U is usually too narrow, so it needn't be nearer the real one than the gap without.", "r²SCAN+U can choose the wrong magnetic order, or give one to a crystal that really has none."], "caution": "The crystal's structure or ground state is in some doubt; see the notes after the results.", "values": {"filled_shells": {"K 3p": {"electrons_per_atom": 6.0, "centre_eV": -13.08, "lower_mark_eV": -13.1, "upper_mark_eV": -13.1}, "Np 6d": {"electrons_per_atom": 1.7, "centre_eV": null, "lower_mark_eV": null, "upper_mark_eV": -2.2}, "Np 5f": {"electrons_per_atom": 4.2, "centre_eV": -0.3, "lower_mark_eV": -1.9, "upper_mark_eV": 0.0}, "Br 4p": {"electrons_per_atom": 5.5, "centre_eV": -2.34, "lower_mark_eV": -3.2, "upper_mark_eV": -1.6}}, "shares_within_0.3_eV_of_the_valence_band_top_percent": {"Np 5f": 88, "Br 4p": 11, "the rest": 1}, "shares_within_0.3_eV_of_the_conduction_band_bottom_percent": {"Np 5f": 96, "Br 4p": 2, "the rest": 1}, "shares_of_the_highest_filled_state_percent": {"Np 5f": 77, "Br 4p": 22, "the rest": 1}, "shares_of_the_lowest_empty_state_percent": {"Np 5f": 97, "Br 4p": 1, "Ca 3d": 1, "the rest": 1}, "other_spins_edge_below_the_valence_band_top_eV": 1.48, "other_spins_edge_above_the_conduction_band_bottom_eV": 0.85, "top_and_bottom_have_opposite_spins": false}, "structure": {"cell": {"a": 7.557, "c": 13.907}, "sites": [["K", "2b", 0, 0, 0], ["Ca", "2c", "1/3", "2/3", 0.25], ["Np", "2d", "2/3", "1/3", 0.25], ["Br", "12i", -0.0021, 0.3621, 0.6335]], "relaxed_in": "r²SCAN+U (U = 1 eV on Np)", "starting_structure": "a calculated one from the Alexandria database"}, "ground_state": {"method": "r²SCAN+U", "program": "dft", "energy_above_hull_meV_per_atom": 24, "magnetic_order": "ferromagnetic", "kind_of_order_is_decided_in_this_method": false}, "notes_on_the_results": {"notes": ["Part of Np 6d lies far down, among the s bands, which pull its lower mark down to −14.5 eV, and can pull its centre too, which comes out at −4.36 eV, so neither is given as a value.", "The highest energy at which K 3p holds most of the states is −13.05 eV, and the next band begins 9.45 eV above that.", "The remaining notes are on the crystal's structure and ground state.", "The magnetic order is undecided, since the lowest states are too close to rank with confidence. The spins lie 7.6 Å or more apart and hardly couple, so they would be paramagnetic at all but the lowest temperatures.", "The electrons with a U may settle in several states, and this is the lowest that a search found in this cell."]}, "run_times": {"this_property": ["r²SCAN+U single point with density of states, 2 runs (18 atoms, 48 k-points, 324-point k-mesh for the density of states, spin-polarised): 74 s to 1.8 min each on 16 vCPUs (Intel Xeon).", "Of these, the runs added for the analysis of the shells (methods run: r²SCAN+U) used 29 vCPU-minutes.", "Of these, the runs added for the analysis of the band edges (methods run: r²SCAN+U) used 20 vCPU-minutes.", "A calculation may also rest on runs that weren't added for it."]}}